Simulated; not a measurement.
{"formula": "CdGa4As4S", "space_group": "R3m", "property": "orbital make-up of the electronic states", "method": {"name": "r²SCAN, with Löwdin's projections of the states", "program": "our DFT code", "known_error": "In our tests on 61 crystals, our DFT code and VASP agreed within 0.05 eV on a centre and 1 point on a share nine times in ten, but another choice of orbitals often changes a share by 10 to 60% of itself, and typically moves a centre by 0.1 eV, or by 0.3 for an early metal's d and 0.7 for a metal's p."}, "notes": ["Our DFT code projects the states on free atoms' orbitals, made orthogonal by Löwdin's method, and our own script averages over energy, so counts and shares are approximate.", "A shell's centre is the mean energy of the middle 80% of its filled states, over all its element's atoms, and its marks are the means around their 10% and 90% points. Its count includes its share of the bonds, so a formally empty shell has one too.", "In our tests against measurement (in arXiv:1505.05245 and arXiv:2007.11150), r²SCAN put the d states of Zn and Cd 1.6 to 3.2 eV too high.", "Energies are from the valence-band top, and states are counted down to −17 eV. A shell may have gaps between its marks, so its centre is a mean and needn't be a level. Weight in a distant band can pull a mark far out, and the centre too.", "The shares of the highest filled and the lowest empty state are means over any states that are degenerate with them. Those within 0.3 eV can differ, since a flatter band nearby can outweigh that state.", "The rest of the states lies in shells that aren't named, such as most elements' outer s, or in no orbital, as between the atoms. Most metals' empty p shells aren't projected on, so their neighbours' counts and shares take in part of that weight."], "structure": {"cell": {"a": 4.02, "c": 49.759}, "sites": [["Cd", "3a", 0, 0, 0], ["Ga", "3a", 0, 0, 0.1997], ["Ga", "3a", 0, 0, 0.4016], ["Ga", "3a", 0, 0, 0.5984], ["Ga", "3a", 0, 0, 0.8006], ["As", "3a", 0, 0, 0.0521], ["As", "3a", 0, 0, 0.2492], ["As", "3a", 0, 0, 0.4512], ["As", "3a", 0, 0, 0.8502], ["S", "3a", 0, 0, 0.6448]], "relaxed_in": "r²SCAN", "starting_structure": "a calculated one from the Materials Project"}, "values": {"filled_shells": {"Cd 4d": {"electrons_per_atom": 10.0, "centre_eV": -8.64, "lower_mark_eV": -8.9, "upper_mark_eV": -8.2}, "Ga 4s": {"electrons_per_atom": 1.1, "centre_eV": -7.01, "lower_mark_eV": -12.0, "upper_mark_eV": -3.7}, "Ga 4p": {"electrons_per_atom": 1.8, "centre_eV": null, "lower_mark_eV": null, "upper_mark_eV": -1.4}, "As 4s": {"electrons_per_atom": 1.5, "centre_eV": -10.92, "lower_mark_eV": -12.5, "upper_mark_eV": -6.6}, "As 4p": {"electrons_per_atom": 3.7, "centre_eV": -2.91, "lower_mark_eV": -6.4, "upper_mark_eV": -1.0}, "S 3p": {"electrons_per_atom": 5.0, "centre_eV": -3.39, "lower_mark_eV": -6.4, "upper_mark_eV": -1.6}}, "shares_within_0.3_eV_of_the_valence_band_top_percent": {"As 4p": 79, "Ga 4p": 15, "S 3p": 3, "the rest": 2}, "shares_within_0.3_eV_of_the_conduction_band_bottom_percent": {"Ga 4s": 41, "As 4s": 29, "As 4p": 9, "Ga 4p": 2, "S 3p": 1, "the rest": 18}, "shares_of_the_highest_filled_state_percent": {"As 4p": 82, "Ga 4p": 14, "S 3p": 2, "the rest": 2}, "shares_of_the_lowest_empty_state_percent": {"Ga 4s": 47, "As 4s": 33, "the rest": 19}}, "ground_state": {"method": "r²SCAN", "program": "our DFT code", "energy_above_hull_meV_per_atom": 7, "magnetic_order": "none"}, "notes_on_the_results": {"notes": ["Part of Ga 4p lies far down, among the s bands, which pull its lower mark down to −11.5 eV, and can pull its centre too, which comes out at −4.64 eV, so neither is given as a value.", "The remaining notes are on the crystal's structure and ground state.", "At its size, the gap in r²SCAN is typically 20 to 40% too narrow, by our tests, and can be under half the real one."]}, "run_times": {"this_property": ["Our DFT code, r²SCAN single point with density of states (10 atoms, 9×9×9 k-mesh, 16×16×16 k-mesh for the density of states): 60 s on 16 vCPUs (AMD EPYC)."]}}